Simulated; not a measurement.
{"series": "The resistance of grain boundaries in Au (fcc): twist on (111)", "what_changes": "the twist angle. A member keeps its usual name, which may be another description of the same boundary.", "about": "These values are gathered from the members' own records, and the series may have further members that aren't given here. A pair of members is compared in the methods that have both. The methods disagree on it if two put it in opposite orders, each by more than any stated margin, and it's otherwise too close to tell if one is within that margin. Signs are counted likewise. A percentage is null where the mean size is within the margin. Agreement between methods doesn't show that they're right.", "quantities": [{"quantity": "the specific resistance at 300 K, in fΩ m²", "methods_and_checks": ["Landauer transmission from plane-wave DFT, in r²SCAN, PBEsol, LAK (the meta-GGA of Lebeda, Aschebrock and Kümmel) and PBEsol+SOC (with spin–orbit coupling), across one flat, ordered boundary that r²SCAN relaxed from potentials' proposals. The resistance leaves out the perfect crystals' ballistic one. This method missed its lab check. As a share of what measured polycrystals show for each boundary crossed, which is itself uncertain by up to twofold, the median resistance of clean coincidence boundaries was about 90% in Al, 20% in Cu and 20% in Ni. Against less certain measurements it was about 50% in Au and 80% in Mo. Aluminium's coherent twin resisted 9 times as much as in its one measurement, in each of two programs. Earlier studies by this method missed too, as real boundaries in bulk metals resisted more than the calculated ones."], "members": [{"member": "Σ21 (111) twist boundary, at 21.8°", "r²SCAN": 0.131, "PBEsol": 0.149, "LAK": 0.115, "PBEsol+SOC": 0.165}, {"member": "Σ7 (111) twist boundary, at 38.2°", "r²SCAN": 0.13, "PBEsol": 0.149, "LAK": 0.115, "PBEsol+SOC": 0.165}, {"member": "Σ3 (111)[1-10] symmetric tilt boundary, at 60.0°", "r²SCAN": 0.0324, "PBEsol": 0.0403, "LAK": 0.0278, "PBEsol+SOC": 0.0536}], "agreement": {"margin": 0.02, "all methods": {"on_each_member's_sign": {"agree": 3, "disagree": 0}, "on_each_pair's_order": {"agree": 2, "disagree": 0, "too_close_to_tell": 1}}, "PBEsol against r²SCAN": {"on_each_member's_sign": {"agree": 3, "disagree": 0}, "on_each_pair's_order": {"agree": 2, "disagree": 0, "too_close_to_tell": 1}, "mean_difference": 0.015, "mean_absolute_difference_as_percent_of_the_mean_size": 15.3, "mean_absolute_difference_in_changes_between_members_as_percent_of_their_mean_size": 11.3}, "LAK against r²SCAN": {"on_each_member's_sign": {"agree": 3, "disagree": 0}, "on_each_pair's_order": {"agree": 2, "disagree": 0, "too_close_to_tell": 1}, "mean_difference": -0.0119, "mean_absolute_difference_as_percent_of_the_mean_size": 12.1, "mean_absolute_difference_in_changes_between_members_as_percent_of_their_mean_size": 11.6}, "PBEsol+SOC against r²SCAN": {"on_each_member's_sign": {"agree": 3, "disagree": 0}, "on_each_pair's_order": {"agree": 2, "disagree": 0, "too_close_to_tell": 1}, "mean_difference": 0.0301, "mean_absolute_difference_as_percent_of_the_mean_size": 30.7, "mean_absolute_difference_in_changes_between_members_as_percent_of_their_mean_size": 14.0}}}]}